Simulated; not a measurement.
{"formula": "RhTaO4", "space_group": "P2/c", "property": "relaxed structure and formation energy", "method": {"name": "r²SCAN", "program": "dft", "known_error": "On oxides and halides in our tests, it missed measured formation enthalpies by 0.07 eV per atom and volumes by 1% on average. Its competing phases and elements may have used any of our builds. Put on one zero, their energies agreed within 0.13 meV per atom in nine of ten, but about one magnetic run in fifty ended in another state."}, "notes": ["A learned potential took the relaxation's first steps, and DFT finished it. No distortion of lower symmetry was looked for, except any that an order of spins or orbitals brings, so the crystal may be unstable against one.", "The values with spin–orbit coupling rest on a further run, with no atom moved. All the others leave it out.", "The hull is built from a list of measured and predicted phases of these elements, in the same method. Most of those were relaxed by a learned potential and then loosely by DFT, which in a few left the potential's cell as it was.", "In our tests the cohesive energies of 22 transition metals missed by 0.4 eV per atom on average, and a compound carries its elements' errors in proportion.", "A label such as O1 counts that element's sites, in the structure's order.", "The formation energy is relative to fcc Rh, bcc Ta and O₂ molecules."], "caution": "Some of these results are doubtful; see the notes after them.", "values": {"formation_energy_eV_per_atom": -2.161, "energy_above_hull_meV_per_atom": 35, "cohesive_energy_eV_per_atom": 6.29, "band_gap_eV": 0.98, "gap_is_direct": false, "least_direct_gap_eV": 1.17, "density_g_per_cm3": 8.73, "volume_Å3_per_atom": 11.03, "magnetic_order": "none", "formation_energy_with_spin_orbit_eV_per_atom": -2.162, "band_gap_with_spin_orbit_eV": 0.96, "least_direct_gap_with_spin_orbit_eV": 1.18, "dimensions_of_bonding": 3, "is_polar": false, "nearest_neighbours_Å": {"Ta–O": 1.93, "Rh–O": 2.01}, "neighbours": {"Rh": "6 O (2 at 2.01, 2 at 2.03 and 2 at 2.07 Å) [RhO₆ octahedron, angles 82 to 96°]", "Ta": "6 O (2 at 1.93, 2 at 1.98 and 2 at 2.08 Å) [TaO₆ octahedron, angles 77 to 100°]", "O1": "1 Ta at 1.93 Å and 2 Rh at 2.01 and 2.03 Å", "O2": "2 Ta at 1.98 and 2.08 Å and 1 Rh at 2.07 Å"}, "shortest_distances_of_other_pairs_Å": {"Rh–Rh": 3.04, "Ta–Ta": 3.18, "Rh–Ta": 3.55}, "lowest_mixture_of_other_formulas": [{"formula": "Ta2O5", "space_group": "C2/c", "share_of_atoms": 0.583, "formation_energy_eV_per_atom": -3.09, "structure_is_by_analogy": true}, {"formula": "Rh2O3", "space_group": "Pbcn", "share_of_atoms": 0.417, "formation_energy_eV_per_atom": -0.894, "structure_is_from": "the Materials Project"}], "energy_above_that_mixture_meV_per_atom": 14}, "structure": {"cell": {"a": 4.543, "b": 5.688, "c": 5.122, "beta": 90.3}, "sites": [["Rh", "2e", 0, 0.1445, 0.25], ["Ta", "2f", 0.5, 0.6653, 0.25], ["O", "4g", 0.2339, 0.1166, 0.9145], ["O", "4g", 0.2741, 0.3896, 0.4244]], "relaxed_in": "r²SCAN", "before_relaxation": {"source": "a calculated one from the Open Quantum Materials Database", "space_group": "P2/c", "cell": {"a": 4.533, "b": 5.717, "c": 5.145, "beta": 90.47}, "sites": [["Rh", "2e", 0, 0.1452, 0.25], ["Ta", "2f", 0.5, 0.6647, 0.25], ["O", "4g", 0.2351, 0.1161, 0.916], ["O", "4g", 0.2723, 0.3907, 0.4238]]}}, "notes_on_the_results": {"notes": ["Through its 6 O, Rh shares edges with 2 Rh, and corners with 8 Ta. Through its 6 O, Ta shares edges with 2 Ta, and corners with 8 Rh.", "The crystal lies 35 meV per atom above another structure of this formula, one from our own calculations in space group P-42_1m. That structure has a formation energy of −2.196 eV per atom and 11.2 Å³ per atom, and is listed with 12 atoms in its primitive cell. On its own mesh of k-points, that structure's gap is 1.6 eV in r²SCAN.", "No lower state came from starting with parallel or opposed spins.", "The band gap is indirect, from the zone-boundary point k = (0.5, 0.5, 0) to Γ. The least direct gap lies at the zone-boundary point k = (0.5, 0.5, 0). Here k is in the reciprocal axes of the conventional cell.", "In our tests on compounds of Rh, Ir, Pd, Pt or Au with oxygen or a halogen, so narrow a gap in r²SCAN was typically 45 to 65% narrower than HSE06's, which may itself be too wide."]}, "run_times": {"relaxation_and_ground_state": ["The learned potential PET-MAD, first guess at the structure, which DFT may not use (12 atoms): 13 s on 4 vCPUs (AMD EPYC).", "r²SCAN single point, 5 runs (12 atoms): from 4 s (48 k-points, light settings) to 12 s (300 k-points) on 4 vCPUs (AMD EPYC), summing to 35 s.", "r²SCAN relaxation (12 atoms, 72 k-points, 7 steps): 11 s on 4 vCPUs (AMD EPYC).", "r²SCAN single point with band energies (12 atoms, 160 k-points, bands at 273 k-points): 9 s on 16 vCPUs (AMD EPYC).", "r²SCAN single point with band energies (12 atoms, 160 k-points, bands at 11 k-points): 7 s on 4 vCPUs (AMD EPYC).", "r²SCAN+SOC single point with band energies (12 atoms, 90 k-points, bands at 14 k-points): 8 s on 16 vCPUs (AMD EPYC).", "Together these used 8.9 vCPU-minutes."]}}